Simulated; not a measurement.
{"formula": "Ti3Ni3GeSi2", "space_group": "P-62m", "property": "band gap", "method": {"name": "HSE06, without phonons or spin–orbit coupling", "program": "dft", "known_error": "In our tests HSE06 closed several narrow gaps, of up to 0.3 eV, and an optical one of 0.75 eV. A zero can also be false where the real crystal has a lower symmetry."}, "values": {"band_gap_eV": 0.0}, "structure": {"cell": {"a": 6.093, "c": 3.705}, "sites": [["Ti", "3f", 0.4296, 0, 0], ["Ni", "3g", 0.7448, 0, 0.5], ["Ge", "1a", 0, 0, 0], ["Si", "2d", "1/3", "2/3", 0.5]], "relaxed_in": "r²SCAN", "starting_structure": "a calculated one from the Open Quantum Materials Database"}, "ground_state": {"method": "r²SCAN", "program": "dft", "energy_above_hull_meV_per_atom": 62, "band_gap_eV": 0.0, "magnetic_order": "none"}, "run_times": {"this_property": ["HSE06 single point with band energies (9 atoms, 200 k-points, bands at 7 k-points): 40 s on 16 vCPUs (AMD EPYC)."]}}